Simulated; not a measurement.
{"formula": "La2MgN", "space_group": "R3m", "property": "orbital make-up of the electronic states", "method": {"name": "r²SCAN+rVV10, with Löwdin's projections of the states", "program": "our DFT code", "known_error": "In our tests on 61 crystals, our DFT code and VASP agreed within 0.05 eV on a centre and 1 point on a share nine times in ten, but another choice of orbitals often changes a share by 10 to 60% of itself, and typically moves a centre by 0.1 eV, or by 0.3 for an early metal's d and 0.7 for a metal's p."}, "notes": ["Our DFT code projects the states on free atoms' orbitals, made orthogonal by Löwdin's method, and our own script averages over energy, so counts and shares are approximate.", "A shell's centre is the mean energy of the middle 80% of its filled states, over all its element's atoms, and its marks are the means around their 10% and 90% points. Its count includes its share of the bonds, so a formally empty shell has one too.", "What a shell has below the lowest energy that is counted, as in the 2s bands of N, O and F, is left out, so its count can be short.", "Energies are from the Fermi level, and states are counted down to −12 eV. A shell may have gaps between its marks, so its centre is a mean and needn't be a level. Weight in a distant band can pull a mark far out, and the centre too.", "Densities of states are of both spins, and are converged to about 5%, except beside narrow peaks and in dips. Those at the Fermi level are averaged over about 0.1 eV, so beside a steep edge they take in its tail.", "The rest of the states lies in shells that aren't named, such as most elements' outer s, or in no orbital, as between the atoms. Most metals' empty p shells aren't projected on, so their neighbours' counts and shares take in part of that weight.", "The d shell of La is wide enough to take in part of the neighbours' states, so its weight in the filled states and at the Fermi level can be too high.", "The f shell of La is empty in the free atom, so its count is mixed in from other states, and its weight in the filled states and at the Fermi level depends much on the projection.", "The remaining notes are on the crystal's structure and ground state.", "r²SCAN+rVV10 can give a metal moments that are too large, or that the real one lacks, and can choose the wrong order."], "caution": "The crystal's structure or ground state is in some doubt; see the notes after the results.", "structure": {"cell": {"a": 3.665, "c": 26.881}, "sites": [["La", "3a", 0, 0, 0], ["La", "3a", 0, 0, 0.2266], ["Mg", "3a", 0, 0, 0.4469], ["N", "3a", 0, 0, 0.6146]], "relaxed_in": "r²SCAN+rVV10", "starting_structure": "a calculated one from the Alexandria database"}, "values": {"filled_shells": {"La 5d": {"electrons_per_atom": 2.0, "centre_eV": -1.92, "lower_mark_eV": -3.7, "upper_mark_eV": -0.3}, "La 4f": {"electrons_per_atom": 0.2, "centre_eV": -1.93, "lower_mark_eV": -3.6, "upper_mark_eV": -0.2}, "N 2p": {"electrons_per_atom": 3.8, "centre_eV": -3.3, "lower_mark_eV": -3.8, "upper_mark_eV": -2.6}}, "states_at_the_fermi_level_per_eV_per_atom": 0.37, "mean_states_per_eV_per_atom_in_ranges_from_the_fermi_level": {"−1.5 to 0 eV": 0.57, "−0.3 to 0 eV": 0.63, "0 to 0.3 eV": 0.43, "0 to 1.5 eV": 0.81}, "shares_at_the_fermi_level_percent": {"La 5d": 59, "La 4f": 8, "N 2p": 5, "the rest": 27}, "states_at_the_fermi_level_per_eV_per_atom_of_its_element": {"La 5d": 0.44, "La 4f": 0.061, "N 2p": 0.08}}, "ground_state": {"method": "r²SCAN+rVV10", "program": "our DFT code", "energy_above_hull_meV_per_atom": 103, "magnetic_order": "ferromagnetic", "kind_of_order_is_decided_in_this_method": false}, "notes_on_the_results": {"notes": ["Within 1.5 eV of the Fermi level the density of states, per eV and atom and averaged over about 0.1 eV, is highest (1.36) at +0.95 eV. Within 1.5 eV of the Fermi level it is lowest (0.21) at −1.30 eV.", "The remaining notes are on the crystal's structure and ground state.", "The magnetic order is undecided, since no order with opposed spins was tried."]}, "run_times": {"this_property": ["Our DFT code, r²SCAN+rVV10 single point with density of states (4 atoms, 11×11×11 k-mesh, 21×21×21 k-mesh for the density of states, spin-polarised): 2.0 min on 16 vCPUs (Intel Xeon)."]}}